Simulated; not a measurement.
{"formula": "Li2Fe3SnO8", "space_group": "Cc", "property": "relaxed structure and formation energy", "method": {"name": "r²SCAN+U (U = 2.5 eV on Fe)", "program": "dft", "known_error": "On oxides and halides with a U in our tests, it missed measured formation enthalpies by 0.03 eV per atom and volumes by 1% on average. Its competing phases and elements may have used any of our builds. Put on one zero, their energies agreed within 0.13 meV per atom in nine of ten, but about one magnetic run in fifty ended in another state."}, "notes": ["A learned potential took the relaxation's first steps, and DFT finished it. No distortion of lower symmetry was looked for, except any that an order of spins or orbitals brings, so the crystal may be unstable against one.", "The values with spin–orbit coupling rest on a further run, with no atom moved and the spins started along c. All the others leave it out.", "The hull is built from a list of measured and predicted phases of these elements, in the same method. Most of those were relaxed by a learned potential and then loosely by DFT, which in a few left the potential's cell as it was.", "The energies of the metals with a U, and of O₂, F₂ and Cl₂, each have a shift that is fitted to measured formation enthalpies.", "A label such as Li1 counts that element's sites, in the structure's order.", "The formation energy is relative to bcc Li, Fe's fitted energy, grey Sn and O₂'s fitted energy.", "In our tests on oxides, the gap in r²SCAN with a U missed measured ones by 0.5 eV on average, and was about as often too wide as too narrow.", "r²SCAN+U can choose the wrong magnetic order, or give one to a crystal that really has none."], "caution": "Some of these results are doubtful; see the notes after them.", "structure": {"cell": {"a": 5.966, "b": 10.189, "c": 9.651, "beta": 91.05}, "sites": [["Li", "4a", 0, 0.0032, 0], ["Li", "4a", 0.0012, 0.3344, 0.5982], ["Fe", "4a", 0.0046, 0.1691, 0.2811], ["Fe", "4a", 0.2471, 0.4163, 0.2775], ["Fe", "4a", 0.256, 0.0855, 0.7776], ["Sn", "4a", 0.0069, 0.3308, 0.0029], ["O", "4a", 0.0048, 0.3231, 0.3851], ["O", "4a", 0.0061, 0.1614, 0.8915], ["O", "4a", 0.2325, 0.2589, 0.1524], ["O", "4a", 0.2368, 0.0846, 0.3952], ["O", "4a", 0.2546, 0.4221, 0.8967], ["O", "4a", 0.2869, 0.2493, 0.6571], ["O", "4a", 0.4935, 0.0185, 0.6513], ["O", "4a", 0.4998, 0.4906, 0.6871]], "relaxed_in": "r²SCAN+U (U = 2.5 eV on Fe)", "before_relaxation": {"source": "a calculated one from the Materials Project", "space_group": "P6_3mc", "cell": {"a": 5.989, "c": 9.848}, "sites": [["Li", "2a", 0, 0, 0], ["Li", "2b", "1/3", "2/3", 0.0958], ["Fe", "6c", 0.1713, 0.8287, 0.78], ["Sn", "2b", "1/3", "2/3", 0.5038], ["O", "2a", 0, 0, 0.1857], ["O", "2b", "1/3", "2/3", 0.8863], ["O", "6c", 0.1622, 0.8378, 0.395], ["O", "6c", 0.4843, 0.5157, 0.6548]]}}, "values": {"formation_energy_eV_per_atom": -1.8, "energy_above_hull_meV_per_atom": 44, "band_gap_eV": 0.24, "gap_is_direct": false, "least_direct_gap_eV": 0.53, "density_g_per_cm3": 4.85, "volume_Å3_per_atom": 10.47, "magnetic_order": "ferrimagnetic", "kind_of_order_is_decided_in_this_method": false, "net_moment_μB_per_formula_unit": 4.0, "formation_energy_with_spin_orbit_eV_per_atom": -1.798, "band_gap_with_spin_orbit_eV": 0.24, "dimensions_of_bonding": 3, "is_polar": true, "nearest_neighbours_Å": {"Li–O": 1.81, "Fe–O": 1.86, "Sn–O": 2.03}, "neighbours": {"Li1": "4 O at 1.81 to 1.97 Å [LiO₄ tetrahedron, angles 95 to 123°]", "Li2": "4 O (2 at 1.94, 1 at 1.99 and 1 at 2.06 Å) [LiO₄ tetrahedron, angles 104 to 115°]", "Fe1": "6 O at 1.86 to 2.10 Å [FeO₆ octahedron, uneven bonds, angles 82 to 96°]", "Fe2 and Fe3": "6 O at 2.00 to 2.08 Å [FeO₆ octahedron, angles 78 to 103°]", "Sn": "6 O at 2.03 to 2.16 Å [SnO₆ octahedron, angles 77 to 97°]", "O1": "3 Fe (1 at 1.86, 1 at 2.02 and 1 at 2.03 Å) and 1 Li at 2.06 Å", "O2, O3, O4, O5, O6 and O7": "1 Li at 1.92 to 1.99 Å, 2 Fe at 1.94 to 2.10 Å and 1 Sn at 2.03 to 2.16 Å", "O8": "1 Li at 1.81 Å and 3 Fe (1 at 1.86 and 2 at 2.00 Å)"}, "shortest_distances_of_other_pairs_Å": {"Li–Fe": 2.73, "Fe–Fe": 2.9, "Fe–Sn": 3.11, "Li–Sn": 3.34, "Li–Li": 3.53}, "lowest_mixture_of_other_formulas": [{"formula": "LiFeO2", "space_group": "I4_1/amd", "share_of_atoms": 0.5, "formation_energy_eV_per_atom": -1.949, "structure_is_from": "the Materials Project"}, {"formula": "LiFe5O8", "space_group": "P4_332", "share_of_atoms": 0.25, "formation_energy_eV_per_atom": -1.789, "structure_is_from": "the Materials Project"}, {"formula": "SnO2", "space_group": "P4_2/mnm", "share_of_atoms": 0.214, "formation_energy_eV_per_atom": -1.968, "structure_is_from": "the Materials Project"}, {"formula": "O2", "share_of_atoms": 0.036}], "energy_above_that_mixture_meV_per_atom": 44}, "notes_on_the_results": {"notes": ["The crystal's relaxation began in space group P6_3mc with 28 atoms in the primitive cell, and didn't keep that symmetry.", "Through its 4 O, Li1 shares edges with 3 Fe, and corners with 3 Fe and 3 Sn. Through its 4 O, Li2 shares corners with 9 Fe and 3 Sn. Through its 6 O, each Fe shares edges with 1 Li, 4 Fe and 1 Sn, and corners with 4 Li and 2 Sn. Through its 6 O, Sn shares edges with 3 Fe, and corners with 6 Li and 6 Fe.", "Learned potentials relaxed some other structures of this formula and put them higher, and DFT didn't calculate them, so one may still be lower.", "The magnetic order is undecided, since the runs disagree on how the lowest states rank.", "Against the structure on which the magnetic orders were first compared, the lowest one's relaxation strains the crystal by up to 1.3% and shifts atoms by up to 0.11 Å.", "Occupations of the d shells' natural orbitals, out of 1 for each spin, with U = 2.5 eV on Fe: Fe1, majority 1.00 × 3, 0.99, 0.74 and minority 0.36, 0.32, 0.16, 0.12, 0.11; Fe2, majority 1.00 × 3, 0.99, 0.98 and minority 0.29, 0.26, 0.09, 0.08, 0.07; Fe3, majority 1.00 × 3, 0.99 × 2 and minority 0.28, 0.26, 0.09, 0.08 × 2.", "The electrons with a U may settle in several states, and this is the lowest that a search found in this cell.", "The band gap is indirect, from the zone-boundary point k = (0.5, 0.5, −0.5) to the zone-boundary point k = (0, 1, 0). Both edges of the gap belong to the majority spin. The least direct gap within one spin lies at a point near k = (0.22, 0.89, 0.11). Here k is in the reciprocal axes of the conventional cell."]}, "run_times": {"relaxation_and_ground_state": ["The learned potential PET-OMat, first guess at the structure, which DFT may not use (28 atoms): 11 s on 4 vCPUs (Intel Xeon).", "r²SCAN+U single point, 13 runs (28 atoms): from 23 s (75 k-points, light settings) to 3.0 min (48 k-points, spin-polarised) on 4 vCPUs (Intel Xeon), summing to 11 min.", "r²SCAN+U single point, 24 runs (spin-polarised): from 14 s (28 atoms, 75 k-points, light settings) to 86 s (28 atoms, 405 k-points) on 16 vCPUs (Intel Xeon), summing to 17 min.", "r²SCAN+U search for the lowest filling of the orbitals, 5 runs (28 atoms, spin-polarised, light settings): from 37 s (12 k-points) to 13 min (18 k-points) on 4 vCPUs (Intel Xeon), summing to 31 min.", "r²SCAN+U relaxation, 8 runs (28 atoms, spin-polarised): from 43 s (196 k-points, 5 steps) to 18 min (160 k-points, 23 steps) on 16 vCPUs (Intel Xeon), summing to 35 min.", "r²SCAN+U single point, 4 runs (28 atoms, 48 k-points, spin-polarised): 1.8 to 8.8 min each on 4 vCPUs (Intel Xeon), summing to 18 min.", "r²SCAN+U single point with band energies, 4 runs (28 atoms, spin-polarised): from 28 s (48 k-points, bands at 19 k-points) to 92 s (128 k-points, bands at 92 k-points) on 16 vCPUs (Intel Xeon), summing to 4.8 min.", "r²SCAN+U+SOC single point with band energies (28 atoms, 48 k-points, bands at 19 k-points): 85 s on 16 vCPUs (Intel Xeon).", "Together these used 20 vCPU-hours."]}}